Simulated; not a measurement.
{"formula": "CaRhSb2", "space_group": "R3m", "property": "plasma frequency and Fermi velocity", "method": {"name": "r²SCAN+rVV10", "program": "The DFT code and BoltzTraP2 26.3.1", "known_error": "In our tests on 28 metals, its plasma frequencies missed the measured ones by 13% in the median and were mostly too high, most of all in the magnets Fe and FeSn, at 1.7 and 2.6 times the measured."}, "notes": ["BoltzTraP2 interpolated the bands from 264 irreducible k-points. The sums over the Fermi surface are at 300 K, without spin–orbit coupling. The plasma frequency is Drude's, unscreened. All electrons are taken to have one mean free path λ, which isn't calculated. Correlations that make electrons heavier are left out."], "values": {"plasma_frequency_eV": 3.52, "rms_fermi_velocity_1e5_m_per_s": 5.37, "resistivity_times_mean_free_path_1e-16_ohm_m2": 22.5, "lowest_plasma_frequency_eV": 2.65, "highest_plasma_frequency_eV": 3.88, "resistivity_times_mean_free_path_along_best_axis_1e-16_ohm_m2": 18.1, "resistivity_times_mean_free_path_along_worst_axis_1e-16_ohm_m2": 43.5}, "structure": {"cell": {"a": 4.248, "c": 18.69}, "sites": [["Ca", "3a", 0, 0, 0], ["Rh", "3a", 0, 0, 0.176], ["Sb", "3a", 0, 0, 0.5635], ["Sb", "3a", 0, 0, 0.78]], "relaxed_in": "r²SCAN+rVV10", "starting_structure": "a calculated one from the Alexandria database"}, "ground_state": {"method": "r²SCAN+rVV10", "program": "dft", "energy_above_hull_meV_per_atom": 116, "magnetic_order": "none"}, "notes_on_the_results": {"notes": ["The plasma frequency is 3.88 eV in the ab plane and 2.65 along c, with a root mean square of 3.52. On their own k-mesh, these sums have 0.40 states per eV and atom at the Fermi level.", "The resistivity times λ is 18.1 × 10⁻¹⁶ Ω m² in the ab plane and 43.5 along c, with a harmonic mean of 22.5."]}, "run_times": {"this_property": ["r²SCAN+rVV10 single point with band energies, 3 runs (4 atoms, 500 k-points): from 23 s (bands at 320 k-points) to 35 s (bands at 264 k-points) on 4 vCPUs (Intel Xeon), summing to 88 s.", "BoltzTraP2, band interpolation and Boltzmann transport, 2 runs (4 atoms, 3 bands): 5 s (98 irreducible k-points) and 6 s (264 irreducible k-points) on 4 vCPUs (AMD EPYC).", "Together these used 6.6 vCPU-minutes."]}}